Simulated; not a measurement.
{"formula": "Ag3RhF8", "space_group": "C222", "property": "plasma frequency and Fermi velocity", "method": {"name": "r²SCAN", "program": "The DFT code and BoltzTraP2 26.3.1", "known_error": "In our tests on 28 metals, its plasma frequencies missed the measured ones by 13% in the median and were mostly too high, most of all in the magnets Fe and FeSn, at 1.7 and 2.6 times the measured."}, "notes": ["BoltzTraP2 interpolated the bands from 416 irreducible k-points. The sums over the Fermi surface are at 300 K, without spin–orbit coupling, averaged over magnetic domains. The plasma frequency is Drude's, unscreened. All electrons are taken to have one mean free path λ, which isn't calculated. Correlations that make electrons heavier are left out.", "These are the figures of the magnetic order that is given, and can change much with that order.", "The remaining notes are on the crystal's structure and ground state.", "Without a U, r²SCAN can turn an insulating oxide or halide with moments into a metal.", "r²SCAN can give a metal moments that are too large, or that the real one lacks, and can choose the wrong order."], "caution": "Some of these results are doubtful; see the notes after them.", "structure": {"cell": {"a": 5.537, "b": 10.596, "c": 6.777}, "sites": [["Ag", "2a", 0, 0, 0], ["Ag", "4k", 0.25, 0.25, 0.7527], ["Rh", "2d", 0, 0, 0.5], ["F", "4g", 0, 0.1983, 0], ["F", "4h", 0, 0.1849, 0.5], ["F", "8l", 0.2356, 0.0053, 0.7112]], "relaxed_in": "r²SCAN", "starting_structure": "a calculated one from the Alexandria database"}, "values": {"plasma_frequency_eV": 0.54, "rms_fermi_velocity_1e5_m_per_s": 0.98, "resistivity_times_mean_free_path_1e-16_ohm_m2": 191, "lowest_plasma_frequency_eV": 0.16, "highest_plasma_frequency_eV": 0.75, "resistivity_times_mean_free_path_along_best_axis_1e-16_ohm_m2": 98.1, "resistivity_times_mean_free_path_along_worst_axis_1e-16_ohm_m2": null}, "ground_state": {"method": "r²SCAN", "program": "dft", "energy_above_hull_meV_per_atom": 42, "magnetic_order": "antiferromagnetic", "kind_of_order_is_decided_in_this_method": false}, "notes_on_the_results": {"notes": ["The plasma frequency is 0.75 eV along c, 0.54 along a and 0.16 along b, with a root mean square of 0.54. On their own k-mesh, these sums have 0.19 states per eV and atom at the Fermi level.", "The resistivity times λ is 98.1 × 10⁻¹⁶ Ω m² along c, 201 along a and 1800 along b, with a harmonic mean of 191. A product of over 999 isn't given as a value, since it is only rough, and the k-mesh's noise can make it far too low.", "A plasma frequency under 0.2 eV may be mostly the k-mesh's noise.", "In this method it has few carriers, whose number rests on a slight overlap of the bands, so these figures are only rough.", "The remaining notes are on the crystal's structure and ground state.", "The magnetic order is undecided, since the lowest states are too close to rank with confidence.", "In its magnetic order, a distortion strains the crystal by up to 0.9% and shifts atoms by up to 0.05 Å, which is averaged out in the structure that is given."]}, "run_times": {"this_property": ["r²SCAN single point with band energies, 6 runs (24 atoms, 288 k-points, spin-polarised): from 2.3 min (bands at 63 k-points) to 4.4 min (bands at 320 k-points) on 16 vCPUs (AMD EPYC), summing to 21 min.", "BoltzTraP2, band interpolation and Boltzmann transport, 3 runs (24 atoms, 18 bands): from 5 s (416 irreducible k-points) to 6 s (167 irreducible k-points) on 4 vCPUs (AMD EPYC), summing to 17 s.", "Together these used 5.6 vCPU-hours."]}}